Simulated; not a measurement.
{"formula": "TlY2PuO8", "space_group": "Cmmm", "property": "relaxed structure and formation energy", "method": {"name": "r²SCAN", "program": "dft", "known_error": "On compounds of Pa to Cm in our tests, with or without rVV10, it missed over 50 measured formation enthalpies by 0.07 to 0.08 eV per atom and 147 volumes by 2.2% on average."}, "notes": ["A learned potential took the relaxation's first steps, and DFT finished it. No distortion of lower symmetry was looked for, except any that an order of spins or orbitals brings, so the crystal may be unstable against one.", "The values with spin–orbit coupling rest on a further run, with no atom moved and the spins started along c. All the others leave it out. With Pa to Cm we haven't tested the coupling's effect on the formation energy against measurement, and it can differ much between functionals and between programs.", "The hull is built from a list of measured and predicted phases of these elements, in the same method. Most of those were relaxed by a learned potential and then loosely by DFT, which in a few left the potential's cell as it was.", "In our tests the cohesive energies of 22 transition metals missed by 0.4 eV per atom on average, and a compound carries its elements' errors in proportion.", "In our tests the cohesive energies of Th to Cm missed by up to 1 eV per atom.", "Without spin–orbit coupling, which lowers free atoms of Tl, Pb, Bi and Po, the cohesive energy is too high.", "The density takes Pu's mass number as 244.", "A label such as O1 counts that element's sites, in the structure's order.", "Our list of phases has no other structure of this formula, so none was compared.", "A partly filled 5f shell has several states in r²SCAN, and a calculation can end in one that is up to 0.1 eV per atom above the lowest, with another gap and another ranking of the magnetic orders.", "The moments on plutonium are the spins alone, without the orbital moment, which opposes the spin and is usually as large or larger. The real moments on plutonium, and their order, may be quite different, or they may vanish.", "Plutonium has no stable isotope, so this crystal is radioactive.", "Its gap is called direct or indirect in the zone of the magnetic cell, which is twice as large as the crystal's primitive cell and folds its bands. r²SCAN puts the filled 5f levels of plutonium too high and the empty ones too low, so the real gap may be much wider than r²SCAN's, as it was by 1.5 to 2 eV in our tests of three dioxides.", "With spin–orbit coupling a gap in r²SCAN is usually too narrow, so it needn't be nearer the real one than the gap without.", "r²SCAN can choose the wrong magnetic order, or give one to a crystal that really has none."], "values": {"formation_energy_eV_per_atom": -2.649, "energy_above_hull_meV_per_atom": 91, "cohesive_energy_eV_per_atom": 5.67, "band_gap_eV": 1.8, "gap_is_direct": true, "least_direct_gap_eV": 1.8, "density_g_per_cm3": 7.15, "volume_Å3_per_atom": 14.6, "magnetic_order": "antiferromagnetic", "kind_of_order_is_decided_in_this_method": true, "net_moment_μB_per_formula_unit": 0.0, "formation_energy_with_spin_orbit_eV_per_atom": -2.697, "band_gap_with_spin_orbit_eV": 1.34, "dimensions_of_bonding": 3, "is_polar": false, "nearest_neighbours_Å": {"Pu–O": 2.0, "Tl–O": 2.03, "Y–O": 2.25}, "neighbours": {"Tl": "6 O (2 at 2.03 and 4 at 2.49 Å, the nearest two 180° apart)", "Y": "6 O (2 at 2.25, 2 at 2.27 and 2 at 2.28 Å) [YO₆ octahedron, angles 75 to 104°]", "Pu": "6 O at 2.00 Å [PuO₆ octahedron, angles 85 to 95°]", "O1": "1 Tl at 2.03 Å and 2 Y at 2.25 Å", "O2": "1 Pu at 2.00 Å and 2 Y at 2.28 Å", "O3": "1 Pu at 2.00 Å, 1 Y at 2.27 Å and 1 Tl at 2.49 Å"}, "shortest_distances_of_other_pairs_Å": {"Y–Y": 3.56, "Tl–Pu": 3.57, "Tl–Y": 3.84, "Y–Pu": 3.85}, "lowest_mixture_of_other_formulas": [{"formula": "YPuO4", "space_group": "R-3m", "share_of_atoms": 0.4, "formation_energy_eV_per_atom": -3.519, "structure_is_from": "OQMD"}, {"formula": "Y6PuO12", "space_group": "R-3", "share_of_atoms": 0.317, "formation_energy_eV_per_atom": -3.687, "structure_is_by_analogy": true}, {"formula": "Tl2O3", "space_group": "Ia-3", "share_of_atoms": 0.208, "formation_energy_eV_per_atom": -0.783, "structure_is_from": "the Materials Project"}, {"formula": "O2", "space_group": "C2/m", "share_of_atoms": 0.075, "formation_energy_eV_per_atom": -0.028, "structure_is_from": "the Materials Project"}], "energy_above_that_mixture_meV_per_atom": 91}, "structure": {"cell": {"a": 6.811, "b": 7.201, "c": 7.143}, "sites": [["Tl", "2a", 0, 0, 0], ["Y", "4l", 0, 0.5, 0.2491], ["Pu", "2d", 0, 0, 0.5], ["O", "4g", 0.2983, 0, 0], ["O", "4h", 0.2933, 0, 0.5], ["O", "8n", 0, 0.1878, 0.293]], "relaxed_in": "r²SCAN", "before_relaxation": {"source": "a calculated one from the Alexandria database", "space_group": "Cmmm", "cell": {"a": 6.896, "b": 7.293, "c": 7.19}, "sites": [["Tl", "2a", 0, 0, 0], ["Y", "4l", 0, 0.5, 0.2495], ["Pu", "2d", 0, 0, 0.5], ["O", "4g", 0.2991, 0, 0], ["O", "4h", 0.2929, 0, 0.5], ["O", "8n", 0, 0.1882, 0.2934]]}}, "notes_on_the_results": {"notes": ["Through its 6 O, Tl shares edges with 2 Pu, and corners with 8 Y. Through its 6 O, Y shares edges with 2 Y, and corners with 4 Tl and 4 Pu. Through its 6 O, Pu shares edges with 2 Tl, and corners with 8 Y.", "The formation energy is relative to hcp Tl, hcp Y (ferromagnetic in r²SCAN, unlike the real metal; the moments lower that metal by about 40 meV per Y atom), distorted δ-Pu (not its usual form, antiferromagnetic in r²SCAN, unlike the real metal) and O₂ molecules."]}, "run_times": {"relaxation_and_ground_state": ["The learned potential PET-OMat, first guess at the structure, which DFT may not use (12 atoms): 7 s on 4 vCPUs (Intel Xeon).", "r²SCAN single point, 8 runs: from 16 s (12 atoms, 72 k-points, light settings) to 79 s (12 atoms, 216 k-points, spin-polarised) on 4 vCPUs (Intel Xeon), summing to 5.3 min.", "r²SCAN single point, 10 runs (spin-polarised): from 16 s (24 atoms, 32 k-points, light settings) to 42 s (24 atoms, 128 k-points) on 16 vCPUs (Intel Xeon), summing to 4.2 min.", "r²SCAN relaxation (12 atoms, 72 k-points, spin-polarised, 7 steps): 67 s on 16 vCPUs (Intel Xeon).", "r²SCAN single point with band energies, 3 runs (24 atoms, spin-polarised): from 28 s (128 k-points, bands at 15 k-points) to 37 s (128 k-points, bands at 64 k-points) on 16 vCPUs, summing to 93 s.", "r²SCAN+SOC single point with band energies, 2 runs (24 atoms, 16 k-points): 3.1 min (bands at 11 k-points) and 23 min (with a search for the band edges over many further k-points) on 16 vCPUs (Intel Xeon).", "Together these used 9.1 vCPU-hours."]}}